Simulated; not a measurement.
{"formula": "CrRh4CuGa2", "space_group": "P4/mmm", "property": "orbital make-up of the electronic states", "method": {"name": "r²SCAN, with Löwdin's projections of the states", "program": "our DFT code", "known_error": "In our tests on 61 crystals, our DFT code and VASP agreed within 0.05 eV on a centre and 1 point on a share nine times in ten, but another choice of orbitals often changes a share by 10 to 60% of itself, and typically moves a centre by 0.1 eV, or by 0.3 for an early metal's d and 0.7 for a metal's p."}, "notes": ["Our DFT code projects the states on free atoms' orbitals, made orthogonal by Löwdin's method, and our own script averages over energy, so counts and shares are approximate.", "A shell's centre is the mean energy of the middle 80% of its filled states, over all its element's atoms, and its marks are the means around their 10% and 90% points. Its count includes its share of the bonds, so a formally empty shell has one too.", "Energies are from the Fermi level, and states are counted down to −12 eV, or −17 for Cr 3d, Ga 4s and Ga 4p. A shell may have gaps between its marks, so its centre is a mean and needn't be a level. Weight in a distant band can pull a mark far out, and the centre too.", "Densities of states are of both spins, and are converged to about 5%, except beside narrow peaks and in dips. Those at the Fermi level are averaged over about 0.1 eV, so beside a steep edge they take in its tail.", "The rest of the states lies in shells that aren't named, such as most elements' outer s, or in no orbital, as between the atoms. Most metals' empty p shells aren't projected on, so their neighbours' counts and shares take in part of that weight.", "The remaining notes are on the crystal's structure and ground state.", "r²SCAN can give a metal moments that are too large, or that the real one lacks, and can choose the wrong order."], "structure": {"cell": {"a": 4.205, "c": 6.003}, "sites": [["Cr", "1a", 0, 0, 0], ["Rh", "4i", 0, 0.5, 0.2491], ["Cu", "1d", 0.5, 0.5, 0.5], ["Ga", "1b", 0, 0, 0.5], ["Ga", "1c", 0.5, 0.5, 0]], "relaxed_in": "r²SCAN", "starting_structure": "a calculated one from the Open Quantum Materials Database"}, "values": {"filled_shells": {"Cr 3d": {"electrons_per_atom": 4.8, "centre_eV": -2.33, "lower_mark_eV": -4.8, "upper_mark_eV": -0.7}, "Rh 4d": {"electrons_per_atom": 8.4, "centre_eV": -2.78, "lower_mark_eV": -4.9, "upper_mark_eV": -0.9}, "Cu 3d": {"electrons_per_atom": 9.7, "centre_eV": -2.39, "lower_mark_eV": -4.0, "upper_mark_eV": -0.9}, "Ga 4s": {"electrons_per_atom": 1.2, "centre_eV": -7.29, "lower_mark_eV": -8.9, "upper_mark_eV": -1.9}, "Ga 4p": {"electrons_per_atom": 2.2, "centre_eV": -3.97, "lower_mark_eV": -6.0, "upper_mark_eV": -1.2}}, "states_at_the_fermi_level_per_eV_per_atom": 0.38, "mean_states_per_eV_per_atom_in_ranges_from_the_fermi_level": {"−1.5 to 0 eV": 1.03, "−0.3 to 0 eV": 0.39, "0 to 0.3 eV": 0.54, "0 to 1.5 eV": 0.48}, "shares_at_the_fermi_level_percent": {"Rh 4d": 66, "Cr 3d": 18, "Cu 3d": 7, "Ga 4p": 4, "Ga 4s": 1, "the rest": 4}, "states_at_the_fermi_level_per_eV_per_atom_of_its_element": {"Cr 3d": 0.54, "Rh 4d": 0.5, "Cu 3d": 0.22, "Ga 4s": 0.019, "Ga 4p": 0.066}}, "ground_state": {"method": "r²SCAN", "program": "our DFT code", "energy_above_hull_meV_per_atom": 0, "magnetic_order": "antiferromagnetic"}, "notes_on_the_results": {"notes": ["Within 1.5 eV of the Fermi level the density of states, per eV and atom and averaged over about 0.1 eV, is highest (1.96) at the lower end of that range. Within 1.5 eV of the Fermi level it is lowest (0.30) at +0.80 eV."]}, "run_times": {"this_property": ["Our DFT code, r²SCAN single point with density of states (16 atoms, 270 k-points, 1,408-point k-mesh for the density of states, spin-polarised): 72 s on 16 vCPUs (AMD EPYC)."]}}